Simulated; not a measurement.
{"material": "amorphous SiO₂/largely crystalline HfO₂ with an oxide layer of 75% Ga and 25% Ba", "family": "dipole layers between amorphous silica and largely crystalline hafnia", "design": {"dopant": "Ga", "codopant": "Ba", "share": 25}, "added_cations_1e14_per_cm2": {"Ba": 1.81, "Ga": 5.44}, "method": "Learned potentials made this structure. NEP89 quenched the two films, and PET-MAD relaxed them, and then, with every mass set to 25 u, melted the middle of the stack at 5000 K, held it at 3200 K for 4.5 ps, cooled it to 1400 K in 9 ps and then to 100 K, and relaxed it. r²SCAN at 500 eV (PAW, Γ point, dipole correction) then relaxed it for up to 12 steps, towards 0.12 eV/Å. Atoms tagged 0 stayed where the potentials put them, and those tagged 2 moved as one body. The undoped stacks' and crystalline oxides' values were calculated beforehand in the DFT code, with the same PAW files. A threshold shift is the vacuum step of a blank, which is the same stack with a layer of HfO₂, less this stack's.", "check_against_measurements": "This method missed its check: for six elements, differences between mean shifts were 0.32 V off, where 0.25 was allowed and predicting no change gives 0.44. That supports a large change's direction, and not its size. The other quantities are unchecked. No measured shift was compared for Ba. No measured shift was compared for Ga.", "limits": "There is no silicon channel, gate metal or fixed charge, and the layer was put at the interface by hand. The potentials have no explicit long-range electrostatics. PET-MAD's energies favour large dipoles more than r²SCAN's do, so it probably exaggerates differences between layers. The slab's free faces can set its gap. The melt's height is fixed by an assumed volume for each oxide, which the added thickness mostly repeats.", "note": "This is one small glass. Its step scatters from glass to glass by 0.6 to 1.2 V, depending on the layer, so only the mean of many is a prediction. A state's shares are as the DFT code divides it among the atoms, and another division would give other shares.", "zero_of_the_shifts": "The blank only adds HfO₂ to HfO₂, which should shift nothing, yet its vacuum step lies 0.26 ± 0.05 V from that of the stack with no layer, for an unknown cause. So the zero of these shifts is unsure by about that much, and those from the blank were mostly more negative than the measured ones.", "threshold_shift_of_all_cells_V": {"mean": -0.39, "standard_error": 0.079, "cells": 128, "mean_from_the_stack_with_no_layer": -0.126}, "r2SCAN": {"vacuum_step_hafnia_less_silica_eV": -0.94, "slab_gap_eV": 3.428, "highest_filled_state_shares": {"O": 0.93, "Si": 0.07, "Hf": 0.0, "Ga": 0.0, "Ba": 0.0}, "lowest_empty_state_shares": {"O": 0.6, "Si": 0.16, "Hf": 0.08, "Ga": 0.16, "Ba": 0.01}, "threshold_shift_V": -0.475, "largest_force_left_eV_per_angstrom": 0.08, "dopants": {"Ba": {"effective_coordination_number": 5.98, "oxygen_bond_angstrom": 2.734, "share_of_its_oxygens_on_Si": 0.43, "share_of_its_oxygens_on_Hf": 0.57}, "Ga": {"effective_coordination_number": 3.84, "oxygen_bond_angstrom": 1.836, "share_of_its_oxygens_on_Si": 0.45, "share_of_its_oxygens_on_Hf": 0.59}}, "Si_O_Si_bridges": 41, "oxygens_on_one_Si": 13, "O_O_bonds": 0}, "structure_from_the_learned_potentials": {"cell_angstrom": [10.5, 10.5, 29.0], "elements": "O O O O O Si Si O Si Si Si O Si Si O O O Si O Si Si O O Si Si Si O O O O O Si O O O O O O O O Si O O O Si O O O O O O O O Si O O O Si Si O Si Si Si O Si O Si O O O O O Hf O O O Hf O Hf O O O O O O O Hf O O O Hf Hf O O O O Hf O O O O O O Hf Hf O Hf O Hf O O Hf O O Hf Hf O O Hf O Hf O Hf O Hf O Hf O O Hf O Hf O O Hf O O O O O O O Hf Hf O Ga Ga O O Ba O Ga O Ga O O Ga Ga Ba O O O O", "tags": "1010110000001111001011010011000100110011101000010101110010110100101101102112222212121122122122212121111111122221112221122112111222121212212112111111111111111111111", "positions_angstrom": [[10.057, 8.524, 11.351], [6.463, 9.793, 5.348], [8.9, 6.844, 12.833], [7.145, 3.904, 5.729], [7.039, 5.046, 12.512], [9.794, 0.516, 9.211], [5.062, 9.721, 6.186], [4.737, 3.018, 6.272], [2.286, 0.317, 6.265], [1.471, 7.931, 7.534], [6.609, 5.971, 8.621], [3.157, 4.156, 8.002], [3.467, 8.163, 12.005], [9.508, 8.387, 12.902], [1.149, 7.975, 9.133], [3.143, 6.966, 13.076], [5.326, 6.929, 8.246], [5.747, 4.28, 6.463], [2.082, 8.692, 11.402], [3.699, 2.698, 7.462], [0.834, 8.932, 10.425], [5.92, 3.185, 10.766], [3.79, 0.089, 5.629], [6.437, 3.54, 12.303], [8.681, 3.822, 6.296], [6.807, 9.943, 8.615], [8.59, 10.134, 9.598], [4.374, 7.563, 10.823], [4.597, 8.189, 6.076], [6.177, 4.528, 8.014], [0.676, 4.201, 8.64], [5.494, 1.779, 9.981], [8.748, 3.639, 7.916], [8.982, 10.395, 5.409], [0.356, 8.202, 13.767], [3.843, 0.483, 17.696], [1.889, 9.407, 6.977], [8.011, 6.479, 7.9], [9.789, 2.118, 9.886], [6.711, 1.01, 9.286], [2.124, 4.675, 9.069], [4.516, 2.015, 8.68], [3.278, 1.317, 13.274], [9.978, 0.842, 7.625], [9.97, 1.032, 6.009], [5.452, 10.163, 7.725], [8.366, 7.775, 5.586], [0.692, 10.444, 9.858], [2.732, 6.909, 7.282], [1.948, 6.543, 15.352], [0.962, 0.732, 5.401], [4.518, 6.111, 15.289], [4.818, 0.871, 11.162], [3.205, 6.032, 14.4], [9.45, 2.54, 5.65], [2.49, 1.681, 7.139], [6.679, 6.241, 10.183], [7.912, 9.303, 5.927], [5.993, 7.65, 10.712], [6.39, 8.885, 9.805], [9.066, 6.73, 6.64], [7.313, 6.527, 13.083], [4.341, 6.862, 6.937], [4.889, 5.607, 6.032], [4.547, 0.444, 12.723], [9.337, 5.275, 5.959], [9.732, 3.643, 9.173], [4.158, 9.367, 12.779], [0.046, 7.358, 6.971], [2.382, 5.306, 10.428], [9.358, 4.416, 10.536], [7.828, 9.237, 7.56], [9.576, 9.384, 22.112], [10.306, 6.409, 16.913], [3.862, 5.845, 20.008], [0.189, 0.634, 21.833], [6.908, 7.633, 23.203], [5.756, 2.383, 23.642], [4.317, 2.382, 22.123], [2.948, 9.375, 23.585], [6.555, 1.037, 18.46], [0.504, 5.884, 23.648], [1.89, 6.91, 18.228], [5.757, 5.887, 23.642], [1.741, 9.194, 19.277], [4.031, 2.382, 19.843], [6.908, 4.134, 23.208], [2.947, 5.878, 23.596], [1.462, 1.251, 17.782], [0.19, 4.132, 21.836], [9.574, 2.384, 22.115], [0.215, 8.006, 18.446], [2.911, 0.632, 21.637], [5.437, 4.132, 21.827], [2.948, 2.374, 23.601], [6.503, 7.667, 12.25], [9.575, 5.884, 22.111], [1.498, 2.33, 19.953], [0.505, 2.381, 23.652], [0.921, 4.474, 18.794], [6.924, 6.054, 17.33], [8.728, 3.699, 18.132], [8.395, 0.988, 15.294], [9.611, 2.712, 14.858], [1.519, 5.182, 16.975], [10.431, 8.974, 16.648], [2.454, 0.856, 16.074], [5.438, 7.63, 21.817], [4.319, 5.88, 22.122], [2.914, 7.62, 21.637], [8.195, 2.387, 23.58], [5.466, 9.869, 18.049], [3.65, 2.394, 15.711], [9.303, 6.699, 19.253], [1.656, 7.629, 23.222], [1.655, 4.129, 23.228], [8.164, 4.134, 21.623], [9.376, 0.865, 17.882], [5.885, 7.234, 16.179], [8.164, 0.638, 21.623], [6.905, 0.634, 23.206], [6.974, 9.149, 19.248], [2.66, 0.69, 19.438], [8.196, 9.384, 23.573], [2.788, 3.989, 19.584], [9.316, 2.117, 20.068], [8.199, 0.532, 19.46], [2.912, 4.121, 21.644], [0.505, 9.381, 23.65], [4.321, 9.38, 22.114], [4.251, 9.545, 19.907], [1.657, 0.63, 23.224], [3.261, 4.416, 17.66], [0.192, 7.634, 21.828], [8.7, 5.193, 16.969], [5.757, 9.384, 23.636], [8.196, 5.887, 23.575], [9.462, 9.313, 19.873], [8.166, 7.631, 21.621], [8.313, 4.107, 15.347], [0.291, 3.669, 16.302], [5.435, 0.634, 21.821], [10.474, 2.635, 18.529], [3.341, 7.716, 19.376], [2.568, 9.456, 15.583], [7.168, 10.242, 14.553], [8.085, 7.886, 19.788], [8.464, 9.41, 13.528], [10.328, 3.167, 13.06], [5.588, 3.168, 17.25], [7.057, 6.834, 14.634], [3.695, 2.956, 13.981], [0.522, 1.138, 15.303], [1.222, 8.317, 15.327], [7.71, 2.52, 12.543], [4.675, 7.929, 17.818], [9.2, 2.916, 11.656], [9.776, 0.151, 16.262], [0.706, 5.627, 12.342], [2.721, 4.544, 13.962], [5.829, 0.564, 13.702], [6.368, 9.312, 16.132], [5.324, 3.422, 13.421]]}, "structure_after_r2SCAN": {"cell_angstrom": [10.5, 10.5, 29.0], "elements": "O O O O O Si Si O Si Si Si O Si Si O O O Si O Si Si O O Si Si Si O O O O O Si O O O O O O O O Si O O O Si O O O O O O O O Si O O O Si Si O Si Si Si O Si O Si O O O O O Hf O O O Hf O Hf O O O O O O O Hf O O O Hf Hf O O O O Hf O O O O O O Hf Hf O Hf O Hf O O Hf O O Hf Hf O O Hf O Hf O Hf O Hf O Hf O O Hf O Hf O O Hf O O O O O O O Hf Hf O Ga Ga O O Ba O Ga O Ga O O Ga Ga Ba O O O O", "tags": "1010110000001111001011010011000100110011101000010101110010110100101101102112222212121122122122212121111111122221112221122112111222121212212112111111111111111111111", "positions_angstrom": [[10.13, 8.573, 11.287], [6.463, 9.793, 5.348], [8.933, 6.804, 12.59], [7.145, 3.904, 5.729], [7.076, 4.992, 12.475], [9.813, 0.514, 9.201], [5.062, 9.721, 6.186], [4.737, 3.018, 6.272], [2.286, 0.317, 6.265], [1.471, 7.931, 7.534], [6.609, 5.971, 8.621], [3.157, 4.156, 8.002], [3.497, 8.149, 11.923], [9.581, 8.309, 12.802], [1.18, 7.979, 9.126], [3.099, 6.928, 12.93], [5.326, 6.929, 8.246], [5.747, 4.28, 6.463], [2.172, 8.821, 11.337], [3.699, 2.698, 7.462], [0.901, 8.976, 10.384], [5.979, 3.173, 10.712], [3.79, 0.089, 5.629], [6.5, 3.489, 12.253], [8.681, 3.822, 6.296], [6.807, 9.943, 8.615], [8.609, 10.14, 9.608], [4.399, 7.529, 10.752], [4.597, 8.189, 6.076], [6.177, 4.528, 8.014], [0.676, 4.201, 8.64], [5.513, 1.778, 9.96], [8.748, 3.639, 7.916], [8.982, 10.395, 5.409], [0.412, 7.981, 13.651], [3.904, 0.305, 17.461], [1.889, 9.407, 6.977], [8.011, 6.479, 7.9], [9.81, 2.112, 9.846], [6.729, 1.012, 9.254], [2.122, 4.697, 9.052], [4.516, 2.015, 8.68], [3.326, 1.186, 13.302], [9.978, 0.842, 7.625], [9.97, 1.032, 6.009], [5.452, 10.163, 7.725], [8.366, 7.775, 5.586], [0.738, 10.476, 9.803], [2.732, 6.909, 7.282], [2.124, 6.448, 15.258], [0.962, 0.732, 5.401], [4.702, 6.055, 14.945], [4.824, 0.881, 11.142], [3.303, 5.961, 14.215], [9.45, 2.54, 5.65], [2.49, 1.681, 7.139], [6.71, 6.239, 10.177], [7.912, 9.303, 5.927], [6.017, 7.637, 10.713], [6.407, 8.891, 9.82], [9.066, 6.73, 6.64], [7.395, 6.469, 13.017], [4.341, 6.862, 6.937], [4.889, 5.607, 6.032], [4.611, 0.372, 12.688], [9.337, 5.275, 5.959], [9.733, 3.646, 9.164], [4.275, 9.289, 12.711], [0.046, 7.358, 6.971], [2.393, 5.338, 10.404], [9.345, 4.396, 10.526], [7.828, 9.237, 7.56], [9.633, 9.157, 21.866], [10.416, 6.233, 16.645], [3.954, 5.637, 19.782], [0.246, 0.407, 21.587], [6.965, 7.407, 22.957], [5.813, 2.157, 23.396], [4.374, 2.155, 21.877], [3.005, 9.149, 23.339], [6.629, 0.854, 18.27], [0.561, 5.658, 23.402], [1.919, 6.69, 18.089], [5.814, 5.66, 23.396], [1.801, 9.01, 19.036], [4.099, 2.18, 19.602], [6.966, 3.908, 22.962], [3.004, 5.652, 23.35], [1.525, 1.049, 17.529], [0.247, 3.905, 21.59], [9.631, 2.157, 21.869], [0.273, 7.827, 18.201], [2.968, 0.406, 21.391], [5.494, 3.905, 21.58], [3.005, 2.148, 23.355], [6.488, 7.604, 12.269], [9.632, 5.657, 21.865], [1.56, 2.113, 19.723], [0.562, 2.154, 23.406], [1.004, 4.27, 18.576], [6.902, 5.856, 17.187], [8.84, 3.523, 17.817], [8.466, 0.91, 15.166], [9.703, 2.595, 14.716], [1.611, 4.987, 16.764], [10.553, 8.824, 16.439], [2.554, 0.73, 15.817], [5.495, 7.403, 21.571], [4.376, 5.653, 21.876], [2.971, 7.393, 21.391], [8.252, 2.161, 23.334], [5.509, 9.71, 17.875], [3.736, 2.325, 15.635], [9.262, 6.494, 18.863], [1.714, 7.402, 22.976], [1.712, 3.902, 22.982], [8.221, 3.907, 21.377], [9.458, 0.646, 17.666], [5.969, 7.107, 16.019], [8.221, 0.411, 21.377], [6.962, 0.408, 22.96], [7.021, 8.963, 19.05], [2.702, 0.477, 19.185], [8.253, 9.158, 23.327], [2.863, 3.786, 19.353], [9.36, 1.933, 19.818], [8.278, 0.323, 19.228], [2.969, 3.895, 21.398], [0.563, 9.155, 23.403], [4.378, 9.154, 21.868], [4.305, 9.344, 19.676], [1.714, 0.403, 22.978], [3.363, 4.299, 17.465], [0.249, 7.408, 21.582], [8.745, 5.136, 16.822], [5.814, 9.157, 23.39], [8.253, 5.661, 23.329], [9.525, 9.061, 19.633], [8.224, 7.405, 21.375], [8.525, 4.105, 15.121], [0.502, 3.418, 16.082], [5.492, 0.407, 21.575], [10.558, 2.434, 18.296], [3.405, 7.499, 19.149], [2.707, 9.326, 15.34], [7.242, 10.154, 14.466], [8.114, 7.673, 19.547], [8.576, 9.324, 13.492], [10.447, 3.024, 12.926], [5.71, 3.048, 17.174], [7.321, 6.755, 14.594], [3.762, 2.882, 13.918], [0.618, 0.936, 15.035], [1.357, 8.188, 15.154], [7.759, 2.458, 12.488], [4.713, 7.758, 17.588], [9.24, 2.847, 11.598], [9.89, -0.001, 16.029], [0.709, 5.516, 12.326], [2.801, 4.47, 13.819], [5.908, 0.5, 13.636], [6.448, 9.177, 15.985], [5.386, 3.317, 13.355]]}, "run_times": ["melt and quench of 2 cells with the learned potential PET-MAD, 64 runs (163 atoms): 2,168 to 7,586 s each on 4 vCPUs (AMD EPYC, Intel Xeon).", "r²SCAN relaxation, 128 runs (163 atoms): 116 to 710 s each on 16 vCPUs (AMD EPYC, Intel Xeon).", "HSE06 single point, 4 runs (163 atoms): 454 to 679 s each on 16 vCPUs (AMD EPYC)."]}